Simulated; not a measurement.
{"series": "Hf(CH3O)*, on the clean faces of conductors", "what_changes": "the face", "about": "These values are gathered from the members' own records, and the series may have further members that aren't given here. A pair of members is compared in the methods that have both. The methods disagree on it if two put it in opposite orders, each by more than any stated margin, and it's otherwise too close to tell if one is within that margin. Signs are counted likewise. A percentage is null where the mean size is within the margin. Agreement between methods doesn't show that they're right.", "quantities": [{"quantity": "the energy of Hf(solid) + CH4(g) + H2O(g) → Hf(CH3O)* + 1.5 H2(g), in eV", "methods_and_checks": ["Plane-wave PAW DFT. rev-vdW-DF2 made the structures and vibrations, from starts that learned potentials proposed, and r²SCAN+rVV10, optB88-vdW and RPBE are single points on those structures. optB88-vdW is close kin to rev-vdW-DF2, so their agreement shows little, and RPBE has no dispersion, so it binds large fragments too weakly. A star marks what is adsorbed. Each fragment is alone in its cell on a clean face, where a film that grows is crowded and rough. Energies are electronic, with no zero-point energy unless they say so. Against 9 binding energies of H, O and small molecules on Ru, Rh and Ir, derived from measurements, the mean absolute error was 0.33 eV (29% of the mean size) in rev-vdW-DF2, 0.49 (43%) in r²SCAN+rVV10, 0.33 (29%) in optB88-vdW and 0.29 (25%) in RPBE. In rev-vdW-DF2, all of them were too strong. RPBE's error is mostly that of NH₃ and two alkanes, which it binds too weakly or not at all. In rev-vdW-DF2, 7 differences between them of over 0.2 eV (0.61 on average) were 25% off, and 100% had the right sign. So rev-vdW-DF2 missed our pass mark (0.2 eV and 25%, with differences under 50% off and 85% right in sign). Trends between faces are barely tested. No measured case had a halogen, a precursor or a large ligand, or was on Mo or a compound. In all 26 whole reactions that were checked against tabulated enthalpies (of metal halides, carbonyls and RuO₄), all four methods put the way from the gaseous precursor to the film too far uphill, by a mean 1.6 to 1.9 eV a molecule (47% to 57% of the mean size). Their spread doesn't show this error, and how it's shared among the steps is unknown."], "members": [{"member": "HfN(100)", "rev-vdW-DF2": 0.72, "r²SCAN+rVV10": 0.61, "optB88-vdW": 0.48, "RPBE": 1.57}, {"member": "HfSi(210)", "rev-vdW-DF2": 0.11, "r²SCAN+rVV10": 0.28, "optB88-vdW": 0.02, "RPBE": 0.83}], "agreement": {"margin": 0.05, "all methods but RPBE": {"on_each_member's_sign": {"agree": 1, "disagree": 0, "too_close_to_tell": 1}, "on_each_pair's_order": {"agree": 1, "disagree": 0}}, "all methods": {"on_each_member's_sign": {"agree": 1, "disagree": 0, "too_close_to_tell": 1}, "on_each_pair's_order": {"agree": 1, "disagree": 0}}, "r²SCAN+rVV10 against rev-vdW-DF2": {"on_each_member's_sign": {"agree": 2, "disagree": 0}, "on_each_pair's_order": {"agree": 1, "disagree": 0}, "mean_difference": 0.03, "mean_absolute_difference_as_percent_of_the_mean_size": 33.7, "mean_absolute_difference_in_changes_between_members_as_percent_of_their_mean_size": 45.9}, "optB88-vdW against rev-vdW-DF2": {"on_each_member's_sign": {"agree": 1, "disagree": 0, "too_close_to_tell": 1}, "on_each_pair's_order": {"agree": 1, "disagree": 0}, "mean_difference": -0.165, "mean_absolute_difference_as_percent_of_the_mean_size": 39.8, "mean_absolute_difference_in_changes_between_members_as_percent_of_their_mean_size": 24.6}, "RPBE against rev-vdW-DF2": {"on_each_member's_sign": {"agree": 2, "disagree": 0}, "on_each_pair's_order": {"agree": 1, "disagree": 0}, "mean_difference": 0.785, "mean_absolute_difference_as_percent_of_the_mean_size": 189.2, "mean_absolute_difference_in_changes_between_members_as_percent_of_their_mean_size": 21.3}}}]}